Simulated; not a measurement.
{"formula": "Co3B", "space_group": "Cmcm", "property": "plasma frequency and Fermi velocity", "method": {"name": "r²SCAN", "program": "The DFT code and BoltzTraP2 26.3.1", "known_error": "In our tests on 28 metals, its plasma frequencies missed the measured ones by 13% in the median and were mostly too high, most of all in the magnets Fe and FeSn, at 1.7 and 2.6 times the measured."}, "notes": ["BoltzTraP2 interpolated the bands from 452 irreducible k-points. The sums over the Fermi surface are at 300 K, without spin–orbit coupling. The plasma frequency is Drude's, unscreened. All electrons are taken to have one mean free path λ, which isn't calculated. Correlations that make electrons heavier are left out.", "These are the figures of the magnetic order that is given, and can change much with that order.", "The remaining notes are on the crystal's structure and ground state.", "r²SCAN puts the magnetic metals Cr, Fe and Co too low in energy beside many of their compounds, so one that has been made can seem unstable, most of all where that element is among its competing phases.", "r²SCAN can give a metal moments that are too large, or that the real one lacks, and can choose the wrong order."], "values": {"plasma_frequency_eV": 5.15, "rms_fermi_velocity_1e5_m_per_s": 3.39, "resistivity_times_mean_free_path_1e-16_ohm_m2": 8.06, "lowest_plasma_frequency_eV": 4.47, "highest_plasma_frequency_eV": 5.86, "resistivity_times_mean_free_path_along_best_axis_1e-16_ohm_m2": 5.21, "resistivity_times_mean_free_path_along_worst_axis_1e-16_ohm_m2": 12.1, "spin_polarisation_of_current_percent": 54}, "structure": {"cell": {"a": 2.686, "b": 8.27, "c": 6.615}, "sites": [["Co", "4c", 0, 0.0712, 0.25], ["Co", "8f", 0, 0.3639, 0.0601], ["B", "4c", 0, 0.7596, 0.25]], "relaxed_in": "r²SCAN", "starting_structure": "a calculated one from the Alexandria database"}, "ground_state": {"method": "r²SCAN", "program": "dft", "energy_above_hull_meV_per_atom": 44, "magnetic_order": "ferromagnetic"}, "notes_on_the_results": {"notes": ["The plasma frequency is 5.86 eV along a, 5.05 along b and 4.47 along c, with a root mean square of 5.15.", "The resistivity times λ is 5.21 × 10⁻¹⁶ Ω m² along a, 10.2 along b and 12.1 along c, with a harmonic mean of 8.06.", "The mean plasma frequency is 4.52 eV for the majority spin and 2.47 eV for the minority spin, which add in squares. In these sums the two spins have 0.16 and 0.65 states per eV and atom, with root-mean-square velocities of 6.66 and 1.82 × 10⁵ m/s. With one relaxation time, the current's spin polarisation is 54%, in favour of the majority spin.", "The remaining notes are on the crystal's structure and ground state.", "Another structure of this formula, a measured one (COD 1008999) in space group Pnma, lies 8 meV per atom below the crystal."]}, "run_times": {"this_property": ["r²SCAN single point with band energies, 3 runs (8 atoms, 1,176 k-points, spin-polarised): from 18 s (bands at 320 k-points) to 20 s (bands at 452 k-points) on 16 vCPUs (AMD EPYC), summing to 58 s.", "BoltzTraP2, band interpolation and Boltzmann transport, 2 runs (8 atoms, 14 bands): 32 s (452 irreducible k-points) and 34 s (171 irreducible k-points) on 4 vCPUs (Intel Xeon).", "Together these used 20 vCPU-minutes."]}}